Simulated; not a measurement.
{"formula": "CoPdO2", "space_group": "R-3m", "property": "the elastic constants, and the bulk, shear and Young's moduli", "method": {"name": "small strains, starting from the crystal as relaxed in RPBE", "program": "our DFT code", "run_in": "RPBE", "as_run": ["Our DFT code strained the relaxed crystal, in RPBE."], "in_general": "The cell is strained slightly along each independent direction, its atoms are relaxed, and the elastic constants are read from the stresses, in the ground state's own method and magnetic order. The moduli are Hill's means for a dense polycrystal at 0 K. They say how a perfect crystal gives at first, and nothing of when it yields or breaks. Our DFT code, VASP or ABINIT gives the forces and stresses, and our own scripts fit the constants to them. Outside our DFT code they also relax the atoms, and they correct VASP's stress for its cutoff."}, "notes": ["Our DFT code strained the relaxed crystal, in RPBE."], "structure": {"cell": {"a": 2.892, "c": 17.982}, "sites": [["Co", "3a", 0, 0, 0], ["Pd", "3b", 0, 0, 0.5], ["O", "6c", 0, 0, 0.387]], "relaxed_in": "RPBE", "starting_structure": "a calculated one from the Materials Project"}, "values": {"bulk_modulus_in_GPa": 182, "shear_modulus_in_GPa": 81, "Young's_modulus_in_GPa": 211}, "notes_on_the_results": {"notes": ["Elastic constants in GPa (atoms relaxed under strains of about 2%, x along a and y in the plane of a and b): C₁₁ = 280, C₁₂ = 102, C₁₃ = 114, C₃₃ = 457, C₄₄ = 55.9, C₁₄ = −3.1.", "A polycrystal, by Hill's mean: bulk modulus 182 GPa, shear modulus 80.8 GPa, Young's modulus 211 GPa, Poisson's ratio 0.31."]}, "run_times": {"this_calculation": ["Our DFT code, RPBE relaxation in a fixed cell for the elastic constants, 4 runs (4 atoms, 25×25×25 k-mesh): from 39 s to 1.9 min (both of those: 3 steps) on 16 vCPUs, summing to 4.6 min."]}}